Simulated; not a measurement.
{"material": "amorphous SiO₂/largely crystalline HfO₂ with an oxide layer of 75% Ge and 25% Sr", "family": "dipole layers between amorphous silica and largely crystalline hafnia", "design": {"dopant": "Ge", "codopant": "Sr", "share": 25}, "added_cations_1e14_per_cm2": {"Ge": 5.44, "Sr": 1.81}, "method": "Learned potentials made this structure. NEP89 quenched the two films, and PET-MAD relaxed them, and then, with every mass set to 25 u, melted the middle of the stack at 5000 K, held it at 3200 K for 4.5 ps, cooled it to 1400 K in 9 ps and then to 100 K, and relaxed it. r²SCAN at 500 eV (PAW, Γ point, dipole correction) then relaxed it for up to 12 steps, towards 0.12 eV/Å. Atoms tagged 0 stayed where the potentials put them, and those tagged 2 moved as one body. The undoped stacks' and crystalline oxides' values were calculated beforehand in the DFT code, with the same PAW files. A threshold shift is the vacuum step of a blank, which is the same stack with a layer of HfO₂, less this stack's.", "check_against_measurements": "This method missed its check: for six elements, differences between mean shifts were 0.32 V off, where 0.25 was allowed and predicting no change gives 0.44. That supports a large change's direction, and not its size. The other quantities are unchecked. No measured shift was compared for Ge. Measured with Sr alone, in other stacks: the most negative of five caps of unknown dose (Kirsch et al., Applied Physics Letters, 2008), whose shifts were 0.25 to 0.6 V in size (Sivasubramani et al., VLSI Symposium 2007).", "limits": "There is no silicon channel, gate metal or fixed charge, and the layer was put at the interface by hand. The potentials have no explicit long-range electrostatics. PET-MAD's energies favour large dipoles more than r²SCAN's do, so it probably exaggerates differences between layers. The slab's free faces can set its gap. The melt's height is fixed by an assumed volume for each oxide, which the added thickness mostly repeats.", "note": "This is one small glass. Its step scatters from glass to glass by 0.6 to 1.2 V, depending on the layer, so only the mean of many is a prediction. A state's shares are as the DFT code divides it among the atoms, and another division would give other shares.", "zero_of_the_shifts": "The blank only adds HfO₂ to HfO₂, which should shift nothing, yet its vacuum step lies 0.26 ± 0.05 V from that of the stack with no layer, for an unknown cause. So the zero of these shifts is unsure by about that much, and those from the blank were mostly more negative than the measured ones.", "threshold_shift_of_all_cells_V": {"mean": -0.5, "standard_error": 0.07, "cells": 128, "mean_from_the_stack_with_no_layer": -0.235}, "r2SCAN": {"vacuum_step_hafnia_less_silica_eV": -0.141, "slab_gap_eV": 3.987, "highest_filled_state_shares": {"O": 0.95, "Si": 0.0, "Hf": 0.05, "Ge": 0.0, "Sr": 0.0}, "lowest_empty_state_shares": {"O": 0.68, "Si": 0.09, "Hf": 0.09, "Ge": 0.09, "Sr": 0.05}, "threshold_shift_V": -1.783, "largest_force_left_eV_per_angstrom": 0.102, "dopants": {"Ge": {"effective_coordination_number": 4.7, "oxygen_bond_angstrom": 1.82, "share_of_its_oxygens_on_Si": 0.08, "share_of_its_oxygens_on_Hf": 0.88}, "Sr": {"effective_coordination_number": 4.62, "oxygen_bond_angstrom": 2.496, "share_of_its_oxygens_on_Si": 0.44, "share_of_its_oxygens_on_Hf": 0.78}}, "Si_O_Si_bridges": 44, "oxygens_on_one_Si": 8, "O_O_bonds": 0}, "structure_from_the_learned_potentials": {"cell_angstrom": [10.5, 10.5, 29.0], "elements": "O O O O O Si O Si O O O O Si O Si O Si O Si O O O O Si O Si Si Si O Si O O O Si O Si Si O Si Si O O Si O O Si O Si O O O O O O O Si Si O O O O Si O O O O O O Si O O Si O O O O Hf O Hf Hf Hf Hf O O O O O O O Hf O O O O O O Hf O Hf Hf O O O O O O Hf O O O O Hf O Hf O O O Hf O Hf O O O O Hf O O O O O Hf Hf Hf O O Hf Hf O O Hf O Hf Hf Hf O O Ge O Ge O O O O Ge Ge O Sr Ge O O O O O O Sr Ge", "tags": "1110100010101001100111111110100100011111110100100011001110100000010000101121112222212122212111212212111121221121212122222211221222121111121121121111111111111111111111", "positions_angstrom": [[4.373, 1.687, 10.401], [2.508, 7.637, 9.816], [3.667, 6.303, 11.828], [7.817, 4.798, 7.995], [0.282, 3.582, 12.235], [1.522, 1.25, 6.244], [5.402, 3.393, 7.738], [4.64, 0.647, 6.375], [9.526, 1.629, 11.647], [2.52, 8.545, 5.424], [4.092, 4.691, 9.754], [1.077, 5.396, 6.725], [4.483, 0.364, 9.453], [9.558, 6.74, 7.956], [8.636, 4.002, 6.839], [10.408, 9.734, 11.215], [2.243, 6.875, 11.205], [3.071, 0.876, 6.13], [10.462, 2.067, 8.597], [5.054, 0.399, 15.358], [9.824, 5.653, 14.332], [7.583, 6.667, 9.812], [6.482, 7.872, 11.716], [0.313, 4.32, 10.713], [0.607, 0.794, 13.413], [8.772, 6.76, 13.743], [5.492, 0.712, 13.794], [1.106, 8.886, 6.141], [8.238, 5.965, 12.383], [4.436, 5.568, 5.743], [0.708, 10.421, 5.681], [0.632, 3.058, 9.73], [4.964, 9.688, 5.742], [10.241, 6.297, 6.537], [1.336, 2.779, 5.638], [6.411, 9.468, 11.457], [4.428, 4.977, 11.288], [7.802, 10.192, 11.057], [3.619, 2.129, 11.776], [9.289, 0.271, 10.744], [5.422, 9.793, 10.222], [9.484, 4.989, 10.057], [2.011, 4.146, 6.271], [9.483, 0.92, 9.239], [1.316, 8.785, 7.768], [4.153, 4.334, 8.223], [2.053, 1.806, 11.594], [5.995, 3.208, 6.214], [0.04, 7.7, 5.759], [4.352, 5.691, 7.364], [1.369, 5.532, 10.88], [9.365, 8.188, 13.325], [7.597, 3.036, 6.108], [9.241, 5.176, 5.869], [3.007, 10.198, 9.35], [0.556, 1.895, 12.242], [7.093, 6.445, 11.334], [9.753, 3.099, 7.58], [3.727, 6.256, 18.106], [5.626, 4.54, 5.349], [3.855, 8.33, 7.663], [4.02, 8.399, 6.033], [4.667, 7.1, 5.297], [5.421, 1.825, 5.61], [1.115, 1.322, 7.789], [4.224, 1.414, 13.084], [2.792, 3.655, 7.624], [5.012, 0.698, 7.959], [2.661, 8.774, 8.685], [3.067, 4.83, 5.229], [3.912, 3.692, 12.093], [8.626, 5.834, 8.924], [2.36, 8.607, 19.57], [7.228, 1.19, 17.769], [2.169, 2.166, 23.77], [8.661, 3.333, 19.581], [3.925, 9.89, 19.614], [5.216, 8.497, 19.456], [7.418, 8.564, 23.343], [2.167, 5.978, 22.248], [0.418, 8.565, 23.346], [0.418, 3.314, 23.345], [7.419, 7.091, 21.955], [8.902, 5.777, 20.056], [0.418, 9.816, 21.761], [7.628, 7.812, 18.163], [0.419, 1.843, 21.955], [5.669, 7.419, 23.769], [0.419, 4.566, 21.762], [5.709, 6.972, 18.425], [9.166, 9.858, 23.716], [6.912, 1.452, 13.945], [2.578, 3.643, 18.817], [1.647, 5.852, 19.98], [9.167, 2.166, 23.769], [5.848, 7.606, 16.481], [3.919, 8.564, 23.346], [7.417, 1.841, 21.955], [3.135, 4.269, 16.794], [5.667, 5.978, 22.247], [0.568, 10.22, 17.555], [1.176, 7.451, 17.503], [6.032, 5.846, 20.116], [9.195, 0.673, 20.121], [2.168, 7.417, 23.771], [2.445, 5.852, 15.666], [5.667, 0.728, 22.244], [9.168, 7.417, 23.77], [5.494, 0.833, 20.136], [1.956, 0.287, 15.632], [3.916, 4.564, 21.764], [0.425, 10.277, 19.591], [7.418, 9.815, 21.759], [0.486, 5.904, 15.996], [3.916, 9.814, 21.762], [0.394, 2.261, 18.452], [2.166, 9.859, 23.719], [2.167, 0.729, 22.246], [0.418, 7.092, 21.956], [9.168, 0.729, 22.244], [5.668, 2.168, 23.77], [5.667, 4.61, 23.721], [3.993, 0.905, 18.135], [9.535, 1.694, 15.606], [7.418, 3.313, 23.346], [3.918, 1.842, 21.956], [10.119, 8.518, 19.578], [3.918, 7.09, 21.959], [7.416, 4.565, 21.762], [2.165, 4.609, 23.722], [7.7, 1.038, 15.881], [9.168, 5.978, 22.246], [7.467, 1.597, 19.614], [4.914, 4.893, 15.78], [9.31, 7.194, 16.476], [0.369, 4.035, 19.431], [4.232, 2.584, 19.41], [9.167, 4.607, 23.718], [2.254, 0.683, 20.146], [0.503, 9.217, 13.133], [5.668, 9.859, 23.718], [0.785, 1.885, 16.53], [9.443, 7.076, 18.561], [3.918, 3.313, 23.346], [1.725, 7.878, 12.333], [7.008, 5.137, 17.933], [1.558, 9.138, 16.512], [0.993, 3.87, 16.135], [6.189, 4.126, 16.728], [7.446, 6.936, 14.656], [1.056, 8.349, 15.024], [4.887, 3.358, 17.689], [10.439, 5.258, 17.952], [2.312, 7.008, 18.86], [7.374, 4.637, 19.84], [2.977, 2.338, 16.18], [4.323, 7.073, 14.772], [3.59, 0.589, 16.387], [3.328, 9.234, 16.909], [7.296, 3.218, 15.811], [5.751, 9.887, 12.885], [6.008, 5.241, 11.491], [7.866, 9.585, 15.786], [6.141, 3.218, 19.87], [8.567, 3.464, 13.705], [7.609, 7.912, 16.231]]}, "structure_after_r2SCAN": {"cell_angstrom": [10.5, 10.5, 29.0], "elements": "O O O O O Si O Si O O O O Si O Si O Si O Si O O O O Si O Si Si Si O Si O O O Si O Si Si O Si Si O O Si O O Si O Si O O O O O O O Si Si O O O O Si O O O O O O Si O O Si O O O O Hf O Hf Hf Hf Hf O O O O O O O Hf O O O O O O Hf O Hf Hf O O O O O O Hf O O O O Hf O Hf O O O Hf O Hf O O O O Hf O O O O O Hf Hf Hf O O Hf Hf O O Hf O Hf Hf Hf O O Ge O Ge O O O O Ge Ge O Sr Ge O O O O O O Sr Ge", "tags": "1110100010101001100111111110100100011111110100100011001110100000010000101121112222212122212111212212111121221121212122222211221222121111121121121111111111111111111111", "positions_angstrom": [[4.2, 1.87, 10.242], [2.503, 7.649, 9.81], [3.647, 6.364, 11.803], [7.817, 4.798, 7.995], [0.222, 3.669, 12.218], [1.522, 1.25, 6.244], [5.402, 3.393, 7.738], [4.64, 0.647, 6.375], [9.505, 1.715, 11.536], [2.52, 8.545, 5.424], [4.094, 4.734, 9.743], [1.077, 5.396, 6.725], [4.424, 0.468, 9.45], [9.558, 6.74, 7.956], [8.636, 4.002, 6.839], [10.493, 9.864, 11.092], [2.212, 6.905, 11.203], [3.071, 0.876, 6.13], [10.462, 2.067, 8.597], [5.098, 0.903, 15.306], [9.786, 6.047, 14.29], [7.584, 6.719, 9.775], [6.355, 8.0, 11.628], [0.304, 4.352, 10.689], [0.485, 0.895, 13.391], [8.696, 7.101, 13.7], [5.58, 0.974, 13.735], [1.106, 8.886, 6.141], [8.173, 6.224, 12.378], [4.436, 5.568, 5.743], [0.708, 10.421, 5.681], [0.627, 3.084, 9.712], [4.964, 9.688, 5.742], [10.241, 6.297, 6.537], [1.336, 2.779, 5.638], [6.428, 9.616, 11.508], [4.423, 5.048, 11.278], [7.842, 10.203, 11.005], [3.57, 2.228, 11.705], [9.298, 0.332, 10.678], [5.381, 10.05, 10.362], [9.452, 5.007, 10.077], [2.011, 4.146, 6.271], [9.435, 0.945, 9.161], [1.316, 8.785, 7.768], [4.153, 4.334, 8.223], [2.0, 1.91, 11.635], [5.995, 3.208, 6.214], [0.04, 7.7, 5.759], [4.352, 5.691, 7.364], [1.365, 5.556, 10.834], [9.294, 8.498, 13.204], [7.597, 3.036, 6.108], [9.241, 5.176, 5.869], [3.0, 10.203, 9.34], [0.481, 1.987, 12.228], [7.034, 6.592, 11.287], [9.753, 3.099, 7.58], [3.736, 6.931, 17.999], [5.626, 4.54, 5.349], [3.855, 8.33, 7.663], [4.02, 8.399, 6.033], [4.667, 7.1, 5.297], [5.421, 1.825, 5.61], [1.115, 1.322, 7.789], [4.274, 1.402, 12.881], [2.792, 3.655, 7.624], [5.012, 0.698, 7.959], [2.661, 8.774, 8.685], [3.067, 4.83, 5.229], [3.915, 3.765, 12.087], [8.626, 5.834, 8.924], [2.355, 9.263, 19.477], [7.303, 1.742, 17.667], [2.177, 2.85, 23.63], [8.675, 3.99, 19.443], [3.932, 10.538, 19.483], [5.231, 9.155, 19.327], [7.426, 9.248, 23.203], [2.175, 6.662, 22.108], [0.426, 9.249, 23.206], [0.426, 3.998, 23.205], [7.426, 7.775, 21.815], [8.915, 6.444, 19.911], [0.425, 10.5, 21.621], [7.648, 8.415, 18.013], [0.427, 2.526, 21.815], [5.677, 8.103, 23.629], [0.427, 5.249, 21.622], [5.698, 7.63, 18.296], [9.174, 10.542, 23.576], [6.924, 1.849, 13.789], [2.577, 4.286, 18.695], [1.639, 6.515, 19.854], [9.175, 2.85, 23.629], [5.835, 8.248, 16.349], [3.927, 9.248, 23.206], [7.425, 2.525, 21.815], [3.13, 4.844, 16.674], [5.675, 6.661, 22.107], [0.574, 10.86, 17.414], [1.156, 8.086, 17.41], [6.056, 6.514, 19.969], [9.211, 1.361, 19.996], [2.176, 8.101, 23.631], [2.454, 6.446, 15.581], [5.675, 1.412, 22.105], [9.176, 8.101, 23.63], [5.495, 1.5, 19.998], [1.987, 0.855, 15.502], [3.924, 5.248, 21.624], [0.428, 10.977, 19.465], [7.425, 10.499, 21.619], [0.496, 6.474, 15.899], [3.924, 10.498, 21.622], [0.404, 2.868, 18.338], [2.173, 10.543, 23.579], [2.175, 1.413, 22.106], [0.426, 7.776, 21.816], [9.176, 1.413, 22.104], [5.676, 2.852, 23.63], [5.675, 5.293, 23.581], [4.003, 1.542, 18.014], [9.549, 2.293, 15.455], [7.426, 3.997, 23.206], [3.926, 2.526, 21.816], [10.086, 9.229, 19.41], [3.926, 7.774, 21.819], [7.424, 5.248, 21.622], [2.173, 5.292, 23.582], [7.728, 1.573, 15.783], [9.176, 6.662, 22.106], [7.477, 2.246, 19.498], [4.91, 5.466, 15.629], [9.328, 7.787, 16.318], [0.374, 4.669, 19.316], [4.236, 3.229, 19.31], [9.175, 5.291, 23.579], [2.279, 1.37, 20.008], [0.501, 9.372, 13.039], [5.676, 10.543, 23.578], [0.799, 2.457, 16.418], [9.478, 7.735, 18.431], [3.926, 3.997, 23.206], [1.66, 7.897, 12.317], [7.012, 5.749, 17.766], [1.571, 9.733, 16.411], [1.028, 4.444, 16.048], [6.178, 4.717, 16.597], [7.39, 7.363, 14.601], [1.113, 8.841, 14.944], [4.874, 3.979, 17.576], [10.455, 5.88, 17.832], [2.321, 7.672, 18.75], [7.384, 5.294, 19.698], [2.998, 2.911, 16.029], [4.363, 7.609, 14.653], [3.607, 1.171, 16.29], [3.319, 9.846, 16.865], [7.192, 3.708, 15.662], [5.949, 10.041, 13.006], [6.001, 5.344, 11.455], [7.885, 10.126, 15.62], [6.154, 3.879, 19.732], [8.526, 3.884, 13.614], [7.608, 8.465, 16.108]]}, "run_times": ["melt and quench of 2 cells with the learned potential PET-MAD, 64 runs (166 atoms): 2,012 to 7,295 s each on 4 vCPUs (AMD EPYC, Intel Xeon).", "r²SCAN relaxation, 128 runs (166 atoms): 103 to 1,021 s each on 16 vCPUs (AMD EPYC, Intel Xeon).", "HSE06 single point, 4 runs (166 atoms): 735 to 802 s each on 16 vCPUs (AMD EPYC, Intel Xeon)."]}